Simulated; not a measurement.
{"formula": "AlTaO4", "space_group": "Pbcn", "property": "band gap under pressure", "method": {"name": "r²SCAN, from cells of slightly less and more volume with the shape and atoms relaxed, at 0 K", "program": "dft", "known_error": "In our tests of r²SCAN on nine mostly stiff crystals without moments, the gap's dE/d ln V was on average 1.0 eV from the measured one and its dE/dP 7 meV per GPa, though a soft crystal's error per GPa can be many times that."}, "notes": ["The slopes leave out spin–orbit coupling, which can change them.", "The remaining notes are on the crystal's structure and ground state.", "In a wide-gap oxide of Ti, V, Nb, Ta, Mo or W, the gap in r²SCAN is typically 0 to 15% below the measured edge of absorption, by our tests."], "values": {"gap_slope_with_pressure_meV_per_GPa": 12.8, "gap_slope_with_log_volume_eV": -3.36, "least_direct_gap_slope_with_log_volume_eV": -2.96, "hydrostatic_bulk_modulus_GPa": 263}, "structure": {"cell": {"a": 4.473, "b": 11.287, "c": 4.758}, "sites": [["Al", "4c", 0, 0.0652, 0.25], ["Ta", "4c", 0, 0.3319, 0.25], ["O", "8d", 0.2261, 0.1873, 0.081], ["O", "8d", 0.2329, 0.0574, 0.577]], "relaxed_in": "r²SCAN", "starting_structure": "a measured one from the Crystallography Open Database"}, "ground_state": {"method": "r²SCAN", "program": "dft", "energy_above_hull_meV_per_atom": 0, "band_gap_eV": 3.9, "band_gap_with_spin_orbit_eV": 3.88, "magnetic_order": "none"}, "notes_on_the_results": {"notes": ["With 2% less and more volume (steps of 0.02 in ln V), and the shape and atoms relaxed, the pressure changes by +5.46 and −5.04 GPa, which is a bulk modulus of 263 GPa. Each 1% of volume changes a by 0.33%, b by 0.34% and c by 0.33%.", "The r²SCAN gap changes by +67 meV when squeezed and by −67 meV when stretched, so dE/d ln V is −3.36 eV and dE/dP is 12.8 meV per GPa.", "The least direct gap changes by +60 meV when squeezed and by −59 meV when stretched, so its dE/d ln V is −2.96 eV and its dE/dP is 11.3 meV per GPa."]}, "run_times": {"this_property": ["r²SCAN relaxation in a fixed cell, 6 runs (24 atoms, 168 k-points): from 16 s (2 steps) to 38 s (4 steps) on 16 vCPUs, summing to 2.4 min.", "r²SCAN single point with band energies, 3 runs (24 atoms, bands at 39 k-points): from 4 s (36 k-points) to 12 s (40 k-points) on 16 vCPUs, summing to 25 s.", "Together these used 45 vCPU-minutes."]}}